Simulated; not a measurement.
{"series": "Permittivity and gap: anatase TiO₂ with 4 M for Ti and 1 Ti vacancy in 12 formula units, in the lowest arrangement found, stress-free", "what_changes": "M", "about": "These values are gathered from the members' own records, and the series may have further members that aren't given here. A pair of members is compared in the methods that have both. The methods disagree on it if two put it in opposite orders, each by more than any stated margin, and it's otherwise too close to tell if one is within that margin. Signs are counted likewise. A percentage is null where the mean size is within the margin. Agreement between methods doesn't show that they're right.", "quantities": [{"quantity": "1000 over the mean static permittivity", "methods_and_checks": ["DFT in VASP at 0 K, in small ordered cells, from structures that the learned potential PET-MAD proposed. Each functional has its own relaxations. A ferroelectric cell's permittivity is that of one frozen domain. So a dopant or strain that makes it more polar can lower it here, and yet raise it at room temperature, by bringing the Curie point nearer. No such permittivity has a check against measurements. Of the checks against measurements that bear on such cells, r²SCAN+rVV10 passed 1 and missed 3, as the members' records say. It missed the check of changes with doping and alloying. A doped cell is one arrangement in one shape of cell, either of which can decide the sign of a change."], "members": [{"member": "P", "note": "By formal charges, its ions' shifts give a polarisation in µC/cm² of 14.9 in r²SCAN+rVV10, 14 in PBEsol and 15 in the LDA. Its own record lists a doubt.", "r²SCAN+rVV10": 48.4, "PBEsol": 45.9, "LDA": 50.7}, {"member": "Sb", "note": "By formal charges, its ions' shifts give a polarisation in µC/cm² of 3 in r²SCAN+rVV10, 3 in PBEsol and 2.9 in the LDA.", "r²SCAN+rVV10": 49.7, "PBEsol": 47.5, "LDA": 51.9}, {"member": "Ta", "note": "As the cell repeats, its added Ta atoms form endless rows of sites under 4 Å apart. By formal charges, its ions' shifts give a polarisation in µC/cm² of 1 in r²SCAN+rVV10, 1.1 in PBEsol and 0.9 in the LDA.", "r²SCAN+rVV10": 23.5, "PBEsol": 21.1, "LDA": 23.4}, {"member": "V", "note": "As the cell repeats, its added V atoms form endless sheets of sites under 4 Å apart. By formal charges, its ions' shifts give a polarisation in µC/cm² of 15.4 in r²SCAN+rVV10, 15.5 in PBEsol and 14.5 in the LDA. Its own record lists a doubt.", "r²SCAN+rVV10": 21.4, "PBEsol": 19.3, "LDA": 23.5}], "agreement": {"margin": 0.5, "all methods": {"on_each_member's_sign": {"agree": 4, "disagree": 0}, "on_each_pair's_order": {"agree": 5, "disagree": 0, "too_close_to_tell": 1}}, "PBEsol against r²SCAN+rVV10": {"on_each_member's_sign": {"agree": 4, "disagree": 0}, "on_each_pair's_order": {"agree": 6, "disagree": 0}, "mean_difference": -2.3, "mean_absolute_difference_as_percent_of_the_mean_size": 6.4, "mean_absolute_difference_in_changes_between_members_as_percent_of_their_mean_size": 1.3}, "LDA against r²SCAN+rVV10": {"on_each_member's_sign": {"agree": 4, "disagree": 0}, "on_each_pair's_order": {"agree": 5, "disagree": 0, "too_close_to_tell": 1}, "mean_difference": 1.62, "mean_absolute_difference_as_percent_of_the_mean_size": 4.7, "mean_absolute_difference_in_changes_between_members_as_percent_of_their_mean_size": 6.6}}}, {"quantity": "the permittivity between fields of ±1 MV/cm along the most polarisable axis", "methods_and_checks": ["DFT in VASP at 0 K, in small ordered cells, from structures that the learned potential PET-MAD proposed. Each functional has its own relaxations. Of the checks against measurements that bear on such cells, r²SCAN+rVV10 passed none and missed 1, as the members' records say. A doped cell is one arrangement in one shape of cell, either of which can decide the sign of a change."], "members": [{"member": "P", "note": "Its own record lists a doubt.", "r²SCAN+rVV10": 26.7, "PBEsol": 29.0, "LDA": 24.6}, {"member": "Sb", "r²SCAN+rVV10": 24.4, "PBEsol": 25.6, "LDA": 22.8}, {"member": "Ta", "note": "As the cell repeats, its added Ta atoms form endless rows of sites under 4 Å apart.", "r²SCAN+rVV10": 52.7, "PBEsol": 59.0, "LDA": 50.2}, {"member": "V", "note": "As the cell repeats, its added V atoms form endless sheets of sites under 4 Å apart. Its own record lists a doubt.", "r²SCAN+rVV10": 63.3, "PBEsol": 69.1, "LDA": 57.1}], "agreement": {"margin": 1.7, "all methods": {"on_each_member's_sign": {"agree": 4, "disagree": 0}, "on_each_pair's_order": {"agree": 6, "disagree": 0}}, "PBEsol against r²SCAN+rVV10": {"on_each_member's_sign": {"agree": 4, "disagree": 0}, "on_each_pair's_order": {"agree": 6, "disagree": 0}, "mean_difference": 3.9, "mean_absolute_difference_as_percent_of_the_mean_size": 9.3, "mean_absolute_difference_in_changes_between_members_as_percent_of_their_mean_size": 13.2}, "LDA against r²SCAN+rVV10": {"on_each_member's_sign": {"agree": 4, "disagree": 0}, "on_each_pair's_order": {"agree": 6, "disagree": 0}, "mean_difference": -3.1, "mean_absolute_difference_as_percent_of_the_mean_size": 7.4, "mean_absolute_difference_in_changes_between_members_as_percent_of_their_mean_size": 10.0}}}, {"quantity": "the gap, in eV", "methods_and_checks": ["DFT in VASP at 0 K, in small ordered cells, from structures that the learned potential PET-MAD proposed. Each functional has its own relaxations, but for the hybrids and any G₀W₀, which are on the r²SCAN+rVV10 structures. Of the checks against measurements that bear on such cells, HSE06 passed 1 and missed none, as the members' records say. A doped cell is one arrangement in one shape of cell, either of which can decide the sign of a change."], "members": [{"member": "P", "note": "Its own record lists a doubt.", "r²SCAN+rVV10": 3.05, "PBEsol": 2.62, "LDA": 2.66, "HSE06": 4.28, "dielectric-dependent hybrid": 4.66}, {"member": "Sb", "r²SCAN+rVV10": 3.12, "PBEsol": 2.73, "LDA": 2.74, "HSE06": 4.34, "dielectric-dependent hybrid": 4.55}, {"member": "Ta", "note": "As the cell repeats, its added Ta atoms form endless rows of sites under 4 Å apart.", "r²SCAN+rVV10": 2.76, "PBEsol": 2.36, "LDA": 2.33, "HSE06": 3.91, "dielectric-dependent hybrid": 3.92}, {"member": "V", "note": "As the cell repeats, its added V atoms form endless sheets of sites under 4 Å apart. Its own record lists a doubt.", "r²SCAN+rVV10": 2.14, "PBEsol": 1.85, "LDA": 1.75, "HSE06": 3.25, "dielectric-dependent hybrid": 3.12}], "agreement": {"margin": 0.02, "all methods": {"on_each_member's_sign": {"agree": 4, "disagree": 0}, "on_each_pair's_order": {"agree": 5, "disagree": 1}}, "PBEsol against r²SCAN+rVV10": {"on_each_member's_sign": {"agree": 4, "disagree": 0}, "on_each_pair's_order": {"agree": 6, "disagree": 0}, "mean_difference": -0.377, "mean_absolute_difference_as_percent_of_the_mean_size": 13.6, "mean_absolute_difference_in_changes_between_members_as_percent_of_their_mean_size": 13.3}, "LDA against r²SCAN+rVV10": {"on_each_member's_sign": {"agree": 4, "disagree": 0}, "on_each_pair's_order": {"agree": 6, "disagree": 0}, "mean_difference": -0.397, "mean_absolute_difference_as_percent_of_the_mean_size": 14.4, "mean_absolute_difference_in_changes_between_members_as_percent_of_their_mean_size": 4.6}, "HSE06 against r²SCAN+rVV10": {"on_each_member's_sign": {"agree": 4, "disagree": 0}, "on_each_pair's_order": {"agree": 6, "disagree": 0}, "mean_difference": 1.18, "mean_absolute_difference_as_percent_of_the_mean_size": 42.5, "mean_absolute_difference_in_changes_between_members_as_percent_of_their_mean_size": 13.3}, "dielectric-dependent hybrid against r²SCAN+rVV10": {"on_each_member's_sign": {"agree": 4, "disagree": 0}, "on_each_pair's_order": {"agree": 5, "disagree": 1}, "mean_difference": 1.29, "mean_absolute_difference_as_percent_of_the_mean_size": 46.8, "mean_absolute_difference_in_changes_between_members_as_percent_of_their_mean_size": 66.9}}}]}